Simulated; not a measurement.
{"formula": "CsAl(NH2)4", "space_group": "P4/n", "property": "refractive index and optical absorption", "method": {"name": "r²SCAN+rVV10 by independent particles, moved to HSE06's gap, without excitons, local fields, phonons or spin–orbit coupling", "program": "dft", "known_error": "In our tests on 54 crystals with direct gaps over 1.2 eV, it missed the refractive index measured below the gap by 3% on average, while Abbe numbers were about a quarter too high, and absorption near the edge was often only half the measured."}, "notes": ["The remaining notes are on the crystal's structure and ground state.", "The gap in r²SCAN+rVV10 is typically 20 to 30% too narrow, by our tests."], "values": {"refractive_index_at_long_wavelengths": 1.66, "electronic_permittivity": 2.76, "refractive_index_at_589_nm": 1.68, "refractive_index_at_589_nm_by_polarisation": {"across c": 1.69, "along c": 1.66}, "birefringence_at_long_wavelengths": 0.023, "birefringence_at_589_nm": 0.027, "abbe_number": 44, "onset_of_direct_absorption_at_1_per_μm_eV": 5.49, "onset_above_band_gap_eV": 0.55, "onset_of_direct_absorption_at_10_per_μm_eV": 6.28, "direct_absorption_at_589_nm_per_μm": 0, "efficiency_of_an_ideal_solar_cell_0.5_μm_thick_by_direct_absorption_percent": 0.0}, "structure": {"origin_choice": 2, "cell": {"a": 7.392, "c": 5.208}, "sites": [["Cs", "2c", 0.25, 0.25, 0.2486], ["Al", "2a", 0.25, 0.75, 0], ["N", "8g", 0.0763, 0.6696, 0.2284], ["H", "8g", 0.0341, 0.4101, 0.7958], ["H", "8g", 0.0702, 0.7279, 0.4043]], "relaxed_in": "r²SCAN+rVV10", "starting_structure": "a calculated one from the Materials Project"}, "ground_state": {"method": "r²SCAN+rVV10", "program": "dft", "energy_above_hull_meV_per_atom": 0, "magnetic_order": "none"}, "notes_on_the_results": {"notes": ["Every transition is moved up by 0.95 eV, which makes the least direct gap 4.99 eV, as in HSE06. The band gap in HSE06 is 4.94 eV, and without phonons nothing is absorbed between the two.", "The transition across r²SCAN+rVV10's least direct gap, at Γ, is forbidden or nearly so: its Kane energy 2|p|²/m is under 0.01 eV. The first transition at that point whose mean Kane energy is 1 eV or more lies 0.50 eV higher.", "Direct absorption that is under 1 per μm, but can still matter in a thick piece, begins at the least direct gap of 4.99 eV.", "Some polarisation reaches 1 per μm at 5.47 eV, and at 5.72 eV all of them do, a spread of 0.25 eV. By axis, it is first reached at 5.47 eV across c and 5.72 eV along c.", "Up to 12 eV, the mean ε₂, smoothed, has peaks of 3.1 at 7.5 eV and 2.6 at 10.5 eV.", "The onsets share the error of HSE06's gap. In our tests on crystals other than halides to which it gave 4 to 6 eV, HSE06 missed 14 measured band gaps by 0.4 eV on average, nearly always too narrow, and 28 edges of absorption by as much, either way."]}, "run_times": {"this_property": ["HSE06 single point with band energies (28 atoms, 16 k-points, bands at 2 k-points): 16 s on 16 vCPUs (AMD EPYC).", "r²SCAN+rVV10 single point with independent-particle optics, 2 runs (28 atoms, 54 k-points): 16 s (1 k-point for the optics, 43 empty bands) and 2.1 min (69 empty bands) on 4 vCPUs (AMD EPYC).", "Together these used 14 vCPU-minutes."]}}